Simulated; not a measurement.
{"formula": "KTcO4", "space_group": "I4_1/a", "property": "point defect", "of": {"defect": "O vacancy"}, "method": {"name": "DD-RSH-CAM supercell at one k-point, with the atoms held where r²SCAN left them after a search in PBEsol, and corrected for its size", "program": "VASP 6.6.1, with our DFT code for the band gap and the permittivities, and pydefect 0.10.1 for the correction", "known_error": "Seven anion vacancies' levels were 0.2 eV from measured ones on average."}, "notes": ["Charges from +2 to 0 were calculated, in a supercell of 60 atoms whose images lie 10.9 Å apart. There, at one mean-value k-point, away from Γ, VASP relaxed six defect structures with PBEsol, and then, with r²SCAN, the best at each charge that the defect held. A relaxation stops, often at its first step in the second functional, once it is predicted to gain under 4 meV more in the first or 8 meV in the second, and that gain is counted. One that runs out of steps may have up to 50 meV left. The size correction (after Kumagai and Oba) uses a static permittivity of 4.8 to 5.6 by axis.", "VASP then ran DD-RSH-CAM on three of the defect's structures and on the perfect cell, with the atoms held. Those are the states that were stable in r²SCAN or might become so, and the hybrid hasn't tested any other charge. The valence-band top is the perfect cell's highest level, moved by r²SCAN's step from its k-point to the true top, and the gap of 7.1 eV is DD-RSH-CAM's by our DFT code. DD-RSH-CAM's share of exact exchange falls from 100% at short range to 37% at long range, which is the inverse of the crystal's electronic permittivity, and is half way between at 0.4 Å. Where a band edge is made of d levels whose shell isn't full, DD-RSH-CAM's gap can be far too wide: by 1 to 3 eV in the monoxides from MnO to NiO (Liu et al., 2020, J. Phys.: Condens. Matter 32, 015502). In our tests it is 0.7 eV too wide in TiO₂, whose shell is empty, and in LiCoO₂, whose cobalt has no moment, it is 6.5 eV where HSE06 gives 4.2.", "Only the nearest neighbours are listed, so longer bonds may be left out.", "The remaining notes are on the crystal's structure and ground state.", "The gap in r²SCAN is typically 20 to 30% too narrow, by our tests."], "caution": "Some of these results are doubtful; see the notes after them.", "values": {"host_band_gap_eV": 7.12, "stable_charges": [2, 1, 0], "further_charges_may_be_stable": true, "transition_levels": [{"charges": "+2/+1", "above_valence_band_eV": 2.84, "below_conduction_band_eV": 4.27}, {"charges": "+1/0", "above_valence_band_eV": 4.24, "below_conduction_band_eV": 2.88}]}, "structure": {"origin_choice": 2, "cell": {"a": 5.657, "c": 12.62}, "sites": [["K", "4a", 0, 0.25, 0.125], ["Tc", "4b", 0, 0.25, 0.625], ["O", "16f", 0.1198, 0.0314, 0.7024]], "relaxed_in": "r²SCAN", "starting_structure": "a calculated one from the Materials Project"}, "ground_state": {"method": "r²SCAN", "program": "our DFT code", "energy_above_hull_meV_per_atom": 0, "magnetic_order": "none"}, "notes_on_the_results": {"notes": ["As the Fermi level rises through the gap, the defect's charge goes from +2 to +1, then 0. (+2/+1) lies 2.84 eV above the valence-band top and 4.27 eV below the conduction-band bottom. (+1/0) lies 4.24 eV above the valence-band top and 2.88 eV below the conduction-band bottom. No negative state was found to be stable in the gap.", "Counting from the valence-band top, the study from r²SCAN's energies, in HSE06's gap of 4.8 eV, has (+2/+1) at 1.64 eV; (+1/0) at 2.95 eV. That puts (+2/+1) 3.13 eV and (+1/0) 1.82 eV below HSE06's conduction-band bottom.", "At a charge of +2, one O atom nearby moves 1.3 Å, to lie between two empty sites, and then has 2 Tc at 1.80 to 2.01 Å, while 4 other O atoms move 0.7 to 1.2 Å. At a charge of +1, with one unpaired electron and 64% of the atoms' spin on one Tc, one O atom nearby moves 1.0 Å, to lie between two empty sites, and then has 1 Tc at 1.77 Å, while 4 other O atoms move 0.5 to 1.0 Å. At a charge of 0, its nearest Tc (at first 1.72 Å away) moves about 0.15 Å outwards.", "At a charge of +2, DD-RSH-CAM leaves a force of 2.4 eV/Å, net of any in the perfect cell, on an atom, so that state might gain up to some tenths of an eV by relaxing.", "No run was made at a negative charge, since the search stops where PBEsol shows no level of the defect's own for more electrons, so such a state isn't ruled out.", "The remaining notes are on the crystal's structure and ground state.", "Learned potentials relaxed some other structures of this formula and put them higher, and DFT didn't calculate them, so one may still be lower."]}, "run_times": {"this_property": ["Our DFT code, r²SCAN DFPT permittivity and Born charges with their ground state (12 atoms, 4×4×4 k-mesh, further k-points of its own for the field's response): 9 s on 16 vCPUs (AMD EPYC).", "Our DFT code, RPA@r²SCAN dielectric matrix at one q-point with its ground state (12 atoms, 4 k-points, 842 empty bands, 150 eV screening cutoff): 17 s on 16 vCPUs (Intel Xeon).", "Our DFT code, DD-RSH-CAM single point (12 atoms, 32 k-points): 22 s on 16 vCPUs (Intel Xeon).", "Our DFT code, r²SCAN single point (12 atoms, 4×4×4 k-mesh): 7 s on 4 vCPUs (AMD EPYC).", "Our DFT code, HSE06 single point (12 atoms, 32 k-points): 39 s on 16 vCPUs (AMD EPYC).", "Our DFT code, r²SCAN single point with band energies (12 atoms, 5×5×5 k-mesh, bands at 4 k-points): 7 s on 4 vCPUs (AMD EPYC).", "Our DFT code, r²SCAN DFPT Γ-point phonons, permittivity and Born charges with their ground state (12 atoms, 4×4×4 k-mesh, further k-points of its own for the field's response): 20 s on 16 vCPUs (AMD EPYC).", "pydefect, finite-size charge corrections, 8 runs: 2 to 3 s each on 4 vCPUs, summing to 19 s.", "Its runs, timed or not, include those on the perfect crystal, and the semilocal search for the defect's structures."]}}